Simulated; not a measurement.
{"formula": "RbCaScCl6", "space_group": "P-31c", "property": "orbital make-up of the electronic states", "method": {"name": "r²SCAN+rVV10, with Löwdin's projections of the states", "program": "our DFT code", "known_error": "In our tests on 61 crystals, our DFT code and VASP agreed within 0.05 eV on a centre and 1 point on a share nine times in ten, but another choice of orbitals often changes a share by 10 to 60% of itself, and typically moves a centre by 0.1 eV, or by 0.3 for an early metal's d and 0.7 for a metal's p."}, "notes": ["Our DFT code projects the states on free atoms' orbitals, made orthogonal by Löwdin's method, and our own script averages over energy, so counts and shares are approximate.", "A shell's centre is the mean energy of the middle 80% of its filled states, over all its element's atoms, and its marks are the means around their 10% and 90% points. Its count includes its share of the bonds, so a formally empty shell has one too.", "Energies are from the valence-band top, and states are counted down to −17 eV. A shell may have gaps between its marks, so its centre is a mean and needn't be a level. Weight in a distant band can pull a mark far out, and the centre too.", "The shares of the highest filled and the lowest empty state are means over any states that are degenerate with them. Those within 0.3 eV can differ, since a flatter band nearby can outweigh that state.", "The rest of the states lies in shells that aren't named, such as most elements' outer s, or in no orbital, as between the atoms. Most metals' empty p shells aren't projected on, so their neighbours' counts and shares take in part of that weight.", "The empty d shell of Ca is projected on for the shares, and not for the counts.", "The d shells of Ca and Sc are wide enough to take in part of the neighbours' states, so their weight in the filled states can be too high.", "These states are calculated without spin–orbit coupling, which would split Rb 4p.", "The remaining notes are on the crystal's structure and ground state.", "The gap of a halide in r²SCAN+rVV10 is typically 25 to 35% too narrow, by our tests."], "structure": {"cell": {"a": 6.852, "c": 13.732}, "sites": [["Rb", "2b", 0, 0, 0], ["Ca", "2c", "1/3", "2/3", 0.25], ["Sc", "2d", "2/3", "1/3", 0.25], ["Cl", "12i", 0.0246, 0.3851, 0.6439]], "relaxed_in": "r²SCAN+rVV10", "starting_structure": "a calculated one from the Alexandria database"}, "values": {"filled_shells": {"Rb 4p": {"electrons_per_atom": 6.0, "centre_eV": -7.97, "lower_mark_eV": -8.0, "upper_mark_eV": -7.9}, "Sc 3d": {"electrons_per_atom": 1.5, "centre_eV": null, "lower_mark_eV": null, "upper_mark_eV": -1.0}, "Cl 3p": {"electrons_per_atom": 5.6, "centre_eV": -0.96, "lower_mark_eV": -1.9, "upper_mark_eV": -0.1}}, "shares_within_0.3_eV_of_the_valence_band_top_percent": {"Cl 3p": 98, "Ca 3d": 1, "the rest": 1}, "shares_within_0.3_eV_of_the_conduction_band_bottom_percent": {"Sc 3d": 87, "Cl 3p": 9, "Ca 3d": 1, "the rest": 4}, "shares_of_the_highest_filled_state_percent": {"Cl 3p": 99}, "shares_of_the_lowest_empty_state_percent": {"Sc 3d": 86, "Cl 3p": 7, "Ca 3d": 2, "the rest": 5}}, "ground_state": {"method": "r²SCAN+rVV10", "program": "our DFT code", "energy_above_hull_meV_per_atom": 22, "magnetic_order": "none"}, "notes_on_the_results": {"notes": ["Part of Sc 3d lies far down, among the s bands, which pull its lower mark down to −10.1 eV, and can pull its centre too, which comes out at −2.07 eV, so neither is given as a value.", "The highest energy at which Rb 4p holds most of the states is −7.91 eV, and the next band begins 5.50 eV above that."]}, "run_times": {"this_property": ["Our DFT code, r²SCAN+rVV10 single point with density of states, 2 runs (18 atoms, 75 k-points, 400-point k-mesh for the density of states): 30 to 45 s each on 16 vCPUs (Intel Xeon).", "Of these, the runs added for the analysis of the shells (methods run: r²SCAN+rVV10) used 12 vCPU-minutes.", "Of these, the runs added for the analysis of the band edges (methods run: r²SCAN+rVV10) used 8.0 vCPU-minutes.", "A calculation may also rest on runs that weren't added for it."]}}